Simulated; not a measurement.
{"what": "The passage of one In atom through monolayer 1H-MoS₂ with no defect, at 2% biaxial tension.", "series": ["Metals through monolayer 1H-MoS₂ with no defect, at 2% biaxial tension (the metal changes)", "In through monolayer 1H-MoS₂ with no defect, under biaxial tension (the strain changes)"], "method": "Plane-wave PAW DFT in our DFT code, with a smooth cutoff about 450 eV, Gaussian smearing of 0.01 eV, a dipole correction and a search for lower electronic states at each minimum and top. Structures, and every value that names no other method, are from r²SCAN+rVV10 on Γ alone, at its own lattice constant. The values of HSE06+rVV10, rev-vdW-DF2, RPBE are single points at those structures, and not their own minima or saddles. HSE06's rVV10 has our DFT code's own fitted damping. RPBE has no dispersion. Each value under energies includes the change that r²SCAN+rVV10 gave on a Γ-centred 3×3 k-mesh. The periodic cell is neutral, with one guest, and the sheet free-standing, with no substrate, metal film or field. Energies are static, with no zero-point or thermal terms, and with collinear spin and no spin–orbit coupling.", "search": "The learned potential PET-MAD-S 1.6 proposed the structures: it dropped the atom on up to ten spots of each face (or of one, where they're alike) and put it at 16 random places in the sheet, all within 2.5 Å of the cell's middle, and relaxed 8 ways through, of which 2 had their minima relaxed in DFT. The minima and tops given here were then relaxed in r²SCAN+rVV10, with every atom free and the cell fixed, the tops by a climbing elastic band. The atom was also dropped on any of the usual sites that those lacked in r²SCAN+rVV10 itself. The path is the lowest over all those hops, which may be joined through copies by symmetry. Hops that looked far lower than the highest weren't climbed. No path was tried on which the atom stays behind in place of one of the sheet's, so a lower route may exist. The landings and the path were chosen on the coarser k-mesh. In choosing the deepest minimum, one more within 0.15 eV of the lowest was also compared on the finer one.", "lab_check": "The barriers are unchecked, as we found no measured one for a metal's passage through a known opening. Against related measurements, mostly on supported sheets or bulk crystals, r²SCAN+rVV10 missed two of our marks. Taking a top under the free atom's energy plus 0.3 eV as passable, it gave 4 of 5 reported outcomes (3 of them inferred with DFT's help), but not the only one that was blocked, Au at bilayer silica. For K on graphene it gave a binding 46% (0.46 eV) stronger, and a height just over 7% lower, than those on graphite, against marks of 25% and 7%. It met our marks on 6 bond lengths in graphene's holes (1.2% off on average; 4 are EXAFS fits of N-doped carbon powders) and on adatoms' sites and magnetism (5 of 6 right, but not Co's site).", "known_errors": "The search can miss a lower path or minimum. A second one, with other random starts and twice the effort, moved 5 of 58 random cases' barriers by over 0.1 eV: one down by 0.4 eV (53%), and four up by 8 to 14%. Another learned potential led DFT to a barrier over 0.1 eV lower in 2 of 27 (by 4 to 5%), and to such a deeper minimum in 1 of 28 (by 7% of its binding). Cells about twice as large moved 10 barriers by 0.05 eV on average (1.5% of their mean, but 45% of the smallest), and their binding energies by up to 7%, though the cases that depend most on the k-mesh weren't among them. In 4 cases VASP, on the same structures, differed by up to 0.02 eV in the barrier (at most 8%) and up to 0.13 eV in the binding energy (29% of that one).", "definitions": "A minimum counts if the guest has pulled none of the sheet's atoms from its place, or else only where no other was found. A landing is the lowest such one that an atom dropped from that side relaxed into, which can lie within the sheet, or at which the proposed paths stopped at over 2.1 Å from the middle on that side, if the way from there has the same top. A barrier is the path's top over that landing, so it leaves out the energy to get away again afterwards. The binding energy is the free atom's and the empty sheet's, less that of the deepest minimum that counts, which needn't lie on the path. A height is over the sheet's middle plane, as that lies about the atom. The solid metal is tetragonal In.", "empty_sheet": {"cell": "Mo27S54", "unstrained_lattice_constant_A": 3.172, "faces_are_alike": true, "widest_straight_channel_radius_to_the_nuclei_A": 1.87, "cell_moment_muB": {"r²SCAN+rVV10": 0.0, "HSE06+rVV10": 0.0, "rev-vdW-DF2": 0.0, "RPBE": 0.0}, "highest_filled_and_lowest_empty_level_from_the_upper_vacuum_eV": {"r²SCAN+rVV10": [-6.02, -4.72], "HSE06+rVV10": [-6.33, -4.63]}}, "free_atom_moment_muB": {"r²SCAN+rVV10": 1.0, "HSE06+rVV10": 1.0, "rev-vdW-DF2": 1.0, "RPBE": 1.0}, "energies": {"barrier_from_above_eV": {"r²SCAN+rVV10": 5.58, "HSE06+rVV10": 5.1, "rev-vdW-DF2": 5.67, "RPBE": 5.94}, "binding_energy_eV": {"r²SCAN+rVV10": 1.72, "HSE06+rVV10": 1.84, "rev-vdW-DF2": 1.58, "RPBE": 0.98}, "top_over_the_free_atom_eV": {"r²SCAN+rVV10": 3.86, "HSE06+rVV10": 3.26, "rev-vdW-DF2": 4.09, "RPBE": 4.96}, "deepest_minimum_over_the_solid_metal_eV": {"r²SCAN+rVV10": 0.92}, "top_over_the_solid_metal_eV": {"r²SCAN+rVV10": 6.51}}, "agreement": {"barrier_from_above": "The 4 functionals span 0.84 eV (15% of r²SCAN+rVV10's value), and agree on the sign.", "binding_energy": "The 4 functionals span 0.86 eV (50% of r²SCAN+rVV10's value), and agree on the sign.", "top_over_the_free_atom": "The 4 functionals span 1.70 eV (44% of r²SCAN+rVV10's value), and agree on the sign."}, "rates": {"about": "log₁₀ of the passages a second of an atom at the upper landing, by Arrhenius's law with an assumed, and not calculated, attempt frequency of 10¹³ per second. It leaves out getting away on the far side, and the atom's leaving by easier ways.", "at_100_C": {"r²SCAN+rVV10": -62.4, "HSE06+rVV10": -55.9, "rev-vdW-DF2": -63.6, "RPBE": -67.2, "spread_in_decades": 11.3}, "at_400_C": {"r²SCAN+rVV10": -28.8, "HSE06+rVV10": -25.2, "rev-vdW-DF2": -29.5, "RPBE": -31.5, "spread_in_decades": 6.3}}, "landing_from_above": {"height_A": 3.69, "nearest_neighbours_A": {"S": [2.88, 2.88, 2.88]}, "guest_hirshfeld_moment_muB": 0.0, "guest_bader_charge_e": 0.74, "largest_move_of_a_sheet_atom_A": 0.03, "cell_moment_muB": {"r²SCAN+rVV10": 1.0, "HSE06+rVV10": 1.0, "rev-vdW-DF2": 1.0, "RPBE": 1.0}, "about_the_moments": "On the finer k-mesh r²SCAN+rVV10 gives the cell 0.56 μB, so these moments, and the splitting of any levels, come partly from the coarser one.", "highest_filled_and_lowest_empty_level_from_the_upper_vacuum_eV": {"r²SCAN+rVV10": [-4.36, -4.28], "HSE06+rVV10": [-4.47, -4.15]}}, "top_of_the_path": {"height_A": 1.46, "nearest_neighbours_A": {"S": [2.28], "Mo": [2.55]}, "guest_hirshfeld_moment_muB": 0.0, "guest_bader_charge_e": 0.9, "sheet_bonds_opened": ["Mo–S from 2.42 to 4.71 Å", "Mo–S from 2.42 to 3.38 Å"], "sheet_bonds_made": ["Mo–S from 4.04 to 2.52 Å"], "largest_move_of_a_sheet_atom_A": 1.4, "cell_moment_muB": {"r²SCAN+rVV10": 1.0, "HSE06+rVV10": 1.0, "rev-vdW-DF2": 1.0, "RPBE": 1.0}, "highest_filled_and_lowest_empty_level_from_the_upper_vacuum_eV": {"r²SCAN+rVV10": [-5.44, -4.98], "HSE06+rVV10": [-5.8, -4.84]}, "energy_of_bending_the_sheet_alone_eV": 6.89}, "path": {"about": "From above to below, in r²SCAN+rVV10, without the finer mesh. Energies count from the landing from above, and the images' include the smearing's entropy.", "steps": [{"minimum_eV": 0.0, "height_A": 3.69, "nearest_neighbours_A": {"S": [2.88, 2.88, 2.88]}}, {"hop": "climbed", "top_eV": 5.68, "images_height_A": [3.69, 3.39, 2.94, 2.31, 1.9, 1.46, 0.87, 0.47, 0.01], "images_eV": [0.0, 0.68, 2.02, 3.88, 5.11, 5.68, 5.53, 5.4, 5.34], "images_cell_moment_muB": [1.0, 1.0, 1.0, 1.0, 1.0, 1.0, 1.0, 1.0, 1.0]}, {"minimum_eV": 5.34, "height_A": 0.01, "nearest_neighbours_A": {"S": [2.4, 2.4], "Mo": [2.48, 2.7, 3.04, 3.07]}}, {"hop": "a copy of another by symmetry", "top_eV": 5.68, "images_height_A": [-0.01, -0.47, -0.87, -1.46, -1.9, -2.31, -2.94, -3.39, -3.69], "images_eV": [5.34, 5.4, 5.53, 5.68, 5.11, 3.88, 2.02, 0.68, 0.0], "images_cell_moment_muB": [1.0, 1.0, 1.0, 1.0, 1.0, 1.0, 1.0, 1.0, 1.0]}, {"minimum_eV": 0.0, "height_A": -3.69, "nearest_neighbours_A": {"S": [2.88, 2.88, 2.88]}}], "higher_paths_tops_eV": [6.44]}, "structures": {"about": "Cartesian positions in Å, from r²SCAN+rVV10, of the guest and of 24 of the sheet's atoms about its way.", "cell": [[14.561, 8.407, 0.0], [-14.561, 8.407, 0.0], [0.0, 0.0, 17.0]], "empty": ["Mo 3.24 1.87 0.00", "Mo 0.00 1.87 0.00", "S 1.62 0.93 1.54", "S 1.62 0.93 -1.54", "S 0.00 3.74 1.54", "S 0.00 3.74 -1.54", "Mo -3.24 -3.74 0.00", "S -1.62 -4.67 1.54", "S -1.62 -4.67 -1.54", "Mo 0.00 -3.74 0.00", "S 1.62 -4.67 1.54", "S 1.62 -4.67 -1.54", "Mo -1.62 -0.93 0.00", "S 0.00 -1.87 1.54", "S 0.00 -1.87 -1.54", "Mo 1.62 -0.93 0.00", "S 3.24 -1.87 1.54", "S 3.24 -1.87 -1.54", "Mo -4.85 -0.93 0.00", "S -3.24 -1.87 1.54", "S -3.24 -1.87 -1.54", "Mo -3.24 1.87 0.00", "S -1.62 0.93 1.54", "S -1.62 0.93 -1.54"], "landing_from_above": ["In -1.62 -0.93 3.70", "Mo 3.25 1.88 0.00", "Mo 0.02 1.88 0.01", "S 1.64 0.94 1.54", "S 1.63 0.94 -1.53", "S 0.01 3.75 1.53", "S 0.01 3.73 -1.53", "Mo -3.23 -3.76 0.01", "S -1.62 -4.69 1.54", "S -1.62 -4.68 -1.53", "Mo -0.01 -3.76 0.01", "S 1.62 -4.68 1.53", "S 1.61 -4.68 -1.53", "Mo -1.62 -0.93 0.02", "S 0.03 -1.88 1.54", "S 0.00 -1.87 -1.51", "Mo 1.64 -0.92 0.01", "S 3.25 -1.87 1.53", "S 3.24 -1.86 -1.53", "Mo -4.87 -0.92 0.01", "S -3.26 -1.88 1.54", "S -3.24 -1.87 -1.51", "Mo -3.26 1.88 0.01", "S -1.62 0.97 1.54", "S -1.62 0.94 -1.51"], "top_of_the_path": ["In -1.07 -1.25 1.76", "Mo 3.23 1.83 0.04", "Mo 0.04 2.01 0.08", "S 1.64 0.98 1.65", "S 1.58 0.81 -1.37", "S 0.01 3.91 1.53", "S 0.01 3.76 -1.56", "Mo -3.34 -3.84 0.08", "S -1.65 -4.71 1.65", "S -1.53 -4.57 -1.37", "Mo 0.19 -3.88 0.28", "S 1.87 -4.91 1.63", "S 1.66 -4.67 -1.44", "Mo -2.82 -0.24 0.20", "S 0.86 -2.37 2.25", "S -0.03 -1.85 -0.84", "Mo 1.84 -1.02 0.28", "S 3.57 -1.96 1.63", "S 3.25 -1.91 -1.44", "Mo -5.20 -1.15 -0.06", "S -3.73 -2.04 1.66", "S -3.36 -1.93 -1.44", "Mo -3.22 2.27 -0.06", "S -1.71 1.45 1.66", "S -1.62 1.07 -1.45"]}, "run_times": ["relaxation with r²SCAN+rVV10 in our DFT code (3 atoms): 6 s on 8 vCPUs (AMD EPYC).", "starting structures, relaxed by the learned potential PET-MAD-S 1.6 (81 atoms): 57 s on 4 vCPUs (AMD EPYC).", "r²SCAN+rVV10 relaxations in our DFT code, with searches for lower electronic states, 9 runs (81 to 82 atoms): 134 to 1,062 s each on 16 vCPUs (AMD EPYC, Intel Xeon).", "a search for resting places and paths, by the learned potential PET-MAD-S 1.6 (82 atoms): 749 s on 8 vCPUs (Intel Xeon).", "r²SCAN+rVV10 climbing elastic band in our DFT code, with a search for lower electronic states at its top, 3 runs (82 atoms): 1,905 to 2,862 s each on 16 vCPUs (Intel Xeon).", "single points in our DFT code, with searches for lower electronic states, by r²SCAN+rVV10, rev-vdW-DF2, RPBE, 5 runs (1 to 82 atoms): 237 to 2,085 s each on 16 vCPUs (AMD EPYC, AMD EPYC 9755, Intel Xeon 6975P-C).", "HSE06+rVV10 single point in our DFT code, started from r²SCAN+rVV10's, with searches for lower electronic states, 3 runs (1 to 82 atoms): 30 to 76 s each on one H100.", "single points in our DFT code, with searches for lower electronic states, by r²SCAN+rVV10 (81 atoms): 705 s on 16 vCPUs (Intel Xeon).", "HSE06+rVV10 single point in our DFT code, started from r²SCAN+rVV10's, with searches for lower electronic states (81 atoms): 37 s on one H200.", "r²SCAN+rVV10 relaxation of the solid metal in our DFT code (1 atoms): 17 s on 8 vCPUs (AMD EPYC)."]}